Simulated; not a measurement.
{"step": "cyclo[C(CH2CH3)CH2CH2CHCHCH]* → cyclo[C(CH2CH3)CH2CHCHCHCH]* + H*", "face": "Mo(111)", "about": "Part of a network of reactions for the thermal atomic layer deposition of Mo on itself. The slab was cut from the crystal at rev-vdW-DF2's lattice (a = 3.149 Å), and is 9.7 Å thick, with its lowest 50% of atoms held. In rev-vdW-DF2 its surface energy is 8% above that of the lowest face that was tried, (110). In rev-vdW-DF2's tests of this slab with Cl, CO and an adatom, a finer k-mesh than the energies' moved an energy of adsorption by up to 0.03 eV (1.5%), a wider cell (where the site was the same) by 0.010 eV (0.6%), and more held layers by 0.06 eV (3.7%), where the percentages are of those energies' mean size.", "method": "Plane-wave PAW DFT in our DFT code. rev-vdW-DF2 made the structures and vibrations, from starts that learned potentials proposed, and r²SCAN+rVV10, optB88-vdW and RPBE are single points on those structures. optB88-vdW is close kin to rev-vdW-DF2, so their agreement shows little, and RPBE has no dispersion, so it binds large fragments too weakly. A star marks what is adsorbed. Each fragment is alone in its cell on a clean face, where a film that grows is crowded and rough. Energies are electronic, with no zero-point energy unless they say so. The slab is Mo84, with its lowest 42 atoms held, in a cell of 1.20 nm² by 27.5 Å, with a dipole correction. Its k-mesh is 2×2 shifted for structures and 3×3 shifted for energies, which are extrapolated from a Gaussian smearing of 0.2 eV. Each energy had a search for lower electronic states. rev-vdW-DF2's also tested for a magnet, and the other methods have spin only where it found one. Wavenumbers are with the slab held still, so by the reduced mass the stretch of a bond to one of its atoms is too low, by up to about half where that atom is much the lighter. Reactants and products are each at their lowest found, and apart, from runs that aren't among those timed here. Free molecules and solids were relaxed in rev-vdW-DF2 too, in cells and meshes of their own, and each method has one cutoff for them and the slab. Atoms count as bonded within 1.22 times the sum of their covalent radii plus 0.1 Å, and hollows of different stacking aren't told apart.", "search": "The learned potential PET-MAD began 18 scans and 40 guesses with the bonds half made, and refined the lowest, which it also tried at 24 other places. Another learned potential climbed from 32 copies of the lowest tops. DFT tried 4 of the lowest paths, and a lower one may exist. Moves between sites and conformers are taken to be faster than the step. One calculator jumped between all these structures, which is the likely cause of any warning on its trajectory's energy.", "known_errors": ["Against 15 barriers of small molecules on Ru, Rh, Ir and NiAl, derived from measurements (three are those of functionals that match molecular beams, one of them RPBE), the mean absolute error was 0.41 eV (46% of the mean size) in rev-vdW-DF2, 0.50 (55%) in r²SCAN+rVV10, 0.35 (39%) in optB88-vdW and 0.16 (18%) in RPBE. On average rev-vdW-DF2 put the 7 from the gas 0.56 eV (77%) too low, the 5 splittings on the surface 0.29 eV (31%) too low and the 3 recombinations 0.28 eV (22%) too high. In rev-vdW-DF2, 29 differences between them of over 0.2 eV (0.87 on average) were 58% off, and 86% had the right sign. So rev-vdW-DF2 missed our pass mark (0.2 eV and 25%, with differences under 50% off and 85% right in sign). RPBE met it. Trends between faces are barely tested. No measured case had a halogen, a precursor or a large ligand, or was on Mo or a silicide.", "A random 162 steps were searched again on PET-MAD alone, about three times as hard and from another seed. In rev-vdW-DF2 its top was over 0.1 eV lower (about 14% of a typical barrier) in 24, and that much higher in 11. Only 10 of the lower ones were converged saddles that lead to the products, and those were at most 0.5 eV lower.", "As a test of the program alone, VASP made r²SCAN+rVV10 single points on the same structures for 1099 steps of smaller fragments without spin. Its barriers differed from our DFT code's by a mean 0.004 eV (0.6% of their mean size), and by at most 0.03."], "outcome": "The top is a saddle that was converged on DFT's forces, with a negative curvature along its mode. DFT relaxations from its two sides gave the structures before and after it. Those could stop at 0.05 eV/Å, so either may be a shelf and no true minimum.", "top_above_the_reactants_eV": {"rev-vdW-DF2": 0.29, "r²SCAN+rVV10": 0.31, "optB88-vdW": 0.35, "RPBE": 0.4, "range": "0.11 eV, 33% of their mean size (0.06 eV without RPBE)"}, "top_above_the_free_molecule_eV": {"rev-vdW-DF2": -2.27, "r²SCAN+rVV10": -2.6, "optB88-vdW": -2.12, "RPBE": -0.35, "range": "2.25 eV, 123% of their mean size (0.48 eV without RPBE)", "signs": "agree"}, "reaction_energy_eV": {"rev-vdW-DF2": -0.21, "r²SCAN+rVV10": -0.25, "optB88-vdW": -0.21, "RPBE": -0.17, "range": "0.08 eV, 38% of their mean size (0.04 eV without RPBE)", "signs": "agree"}, "rates": {"about": "By transition-state theory, at kT/h over the highest in free energy of the top and the two sides, with no tunnelling, diffusion or count of equivalent paths. Where two fragments meet, a constant is per site, and is to be multiplied by both coverages. The adsorbate's atoms vibrate harmonically on a rigid slab, with imaginary modes and those under 50 cm⁻¹ raised to that, which understates the entropy of what is loosely bound.", "°C": [200, 300, 400], "forward": {"rev-vdW-DF2_zero_point_change_to_the_top_eV": -0.15, "rev-vdW-DF2_prefactor_over_the_top_at_300_°C_per_s": "4.6e+12", "log10_rate_constant_per_s": {"rev-vdW-DF2": [11.1, 11.4, 11.6], "r²SCAN+rVV10": [10.9, 11.3, 11.5], "optB88-vdW": [10.4, 10.8, 11.2], "RPBE": [9.9, 10.5, 10.8], "range": [1.2, 0.9, 0.8], "range_without_RPBE": [0.7, 0.6, 0.4]}}, "backward": {"rev-vdW-DF2_zero_point_change_to_the_top_eV": 0.0, "rev-vdW-DF2_prefactor_over_the_top_at_300_°C_per_s": "3.0e+12", "log10_rate_constant_per_s": {"rev-vdW-DF2": [7.1, 8.0, 8.7], "r²SCAN+rVV10": [6.5, 7.6, 8.3], "optB88-vdW": [6.4, 7.5, 8.3], "RPBE": [6.4, 7.5, 8.2], "range": [0.7, 0.5, 0.5], "range_without_RPBE": [0.7, 0.5, 0.4]}}, "from_the_gas": {"about": "Of an ideal gas that is trapped at every collision, and then either leaves or takes this step, on 15 sites a nm².", "collisions_per_site_and_s_at_10_Pa": [7800.0, 7100.0, 6500.0], "log10_chance_per_collision": {"rev-vdW-DF2": [0.0, 0.0, 0.0], "r²SCAN+rVV10": [0.0, 0.0, 0.0], "optB88-vdW": [0.0, 0.0, 0.0], "RPBE": [-0.6, -1.4, -2.0], "range": [0.6, 1.4, 2.0], "range_without_RPBE": [0.0, 0.0, 0.0]}}}, "in_rev-vdW-DF2": {"apart": {"cyclo[C(CH2CH3)CH2CH2CHCHCH]*": "C to 1 Mo (×3); H to 1 Mo (×2); C to 2 Mo (×2)", "cyclo[C(CH2CH3)CH2CHCHCHCH]*": "C to 1 Mo (×5); H to 1 Mo (×2); C to 2 Mo", "H*": "H to 2 Mo"}, "along_the_path": {"before": {"eV_against_the_top_on_the_structures_mesh": -0.26, "parting_C15–H16_Å": 1.11, "bonded": "C to 1 Mo (×3); H to 1 Mo (×2); C to 2 Mo (×2)"}, "top": {"eV_against_the_top_on_the_structures_mesh": 0.0, "parting_C15–H16_Å": 1.51, "bonded": "C to 1 Mo (×5); H to 1 Mo (×3); C to 2 Mo"}, "after": {"eV_against_the_top_on_the_structures_mesh": -0.53, "parting_C15–H16_Å": 2.65, "bonded": "C to 1 Mo (×5); H to 1 Mo (×2); C to 2 Mo; H to 2 Mo"}}, "at_the_top": {"bonds_to_the_slab_Å": {"C5–Mo(s)": [2.56], "H6–Mo(s)": [2.04], "C8–Mo(s)": [2.24], "C9–Mo(s)": [2.42], "C11–Mo(s)": [2.27, 2.55], "H12–Mo(s)": [2.17], "C13–Mo(s)": [2.29], "C15–Mo(s)": [2.39], "H16–Mo(s)": [1.83]}, "own_bonds_Å": {"C1–C5": 1.52, "C5–H6": 1.17, "C5–C8": 1.51, "C8–C9": 1.42, "C9–C11": 1.45, "C11–C13": 1.47, "C13–C15": 1.45, "C8–C18": 1.52, "C15–C18": 1.53}, "bader_charge_e": -1.0, "bader_charges_e": {"C1": 0.03, "C5": -0.01, "C8": -0.17, "C9": -0.16, "C11": -0.26, "C13": -0.22, "C15": -0.1, "C18": 0.06}, "work_function_eV": {"clean": 4.27, "with_it": 3.59}, "d_band_centre_of_the_bonded_atoms_when_clean_eV": -0.12, "largest_move_of_a_slab_atom_Å": 0.19, "wavenumbers_cm-1": "918i 70 102 119 120 184 201 241 242 273 280 359 379 421 487 525 531 669 684 716 759 774 833 855 926 931 960 1011 1017 1054 1064 1095 1126 1133 1185 1227 1248 1277 1284 1312 1323 1355 1360 1397 1436 1441 1446 1523 1638 2253 2656 2842 2871 2911 2932 2979 2999 3001 3009 3021", "structure_Å": "C1 0.00 0.00 3.31; H2 -1.08 -0.10 3.49; H3 0.15 0.90 2.69; H4 0.49 0.16 4.29; C5 0.54 -1.25 2.63; H6 -0.16 -1.42 1.71; H7 0.32 -2.15 3.22; C8 2.00 -1.23 2.22; C9 2.57 -2.48 1.86; H10 1.97 -3.39 1.95; C11 3.98 -2.67 1.60; H12 4.40 -3.63 1.99; C13 4.85 -1.51 1.81; H14 5.90 -1.75 2.03; C15 4.36 -0.21 2.23; H16 4.39 0.92 1.22; H17 5.03 0.30 2.93; C18 2.89 -0.07 2.63; H19 2.87 -0.01 3.74; H20 2.48 0.89 2.26; Mo(s) 1.16 -1.51 0.16; Mo(s) 3.75 -2.10 -0.59; Mo(s) 4.63 -4.58 0.05; Mo(s) 5.44 -0.09 0.10"}}, "notes": ["No barrier was sought between the gas and its adsorbed state."], "run_times": ["a search for a fragment's poses with the learned potential PET-MAD (104 atoms): 774 s on 16 vCPUs (Intel Xeon).", "a search for a step's saddles with the learned potential PET-MAD (104 atoms): 568 s on 16 vCPUs (AMD EPYC).", "rev-vdW-DF2 search for a saddle and its ends in our DFT code, with the learned potential PET-MAD choosing the steps, 2 runs (104 atoms): 658 to 3,582 s each on 16 vCPUs (AMD EPYC, Intel Xeon).", "rev-vdW-DF2 relaxation of a slab in our DFT code (84 atoms): 71 s on 16 vCPUs (Intel Xeon).", "rev-vdW-DF2 single point on a slab in our DFT code, with a search for lower electronic states, 3 runs (84 to 104 atoms): 73 to 971 s each on 16 vCPUs (AMD EPYC, Intel Xeon).", "r²SCAN+rVV10 single point on a slab in our DFT code, with a search for lower electronic states, 2 runs (84 to 104 atoms): 220 to 353 s each on 16 vCPUs (AMD EPYC).", "optB88-vdW single point on a slab in our DFT code, with a search for lower electronic states, 2 runs (84 to 104 atoms): 70 to 115 s each on 16 vCPUs (AMD EPYC).", "RPBE single point on a slab in our DFT code, with a search for lower electronic states, 2 runs (84 to 104 atoms): 80 to 167 s each on 16 vCPUs (AMD EPYC).", "searches for saddles and their ends with a learned potential, and not DFT (104 atoms): 18 s on one shared H100.", "rev-vdW-DF2 force constants of an adsorbate by finite differences in our DFT code, 4 runs (104 atoms): 799 to 2,465 s each on 16 vCPUs (AMD EPYC, Intel Xeon)."]}